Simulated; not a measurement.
{"formula": "RbHgRu2O8", "space_group": "C2/m", "property": "relaxed structure and formation energy", "method": {"name": "r²SCAN", "program": "dft", "known_error": "On oxides and halides in our tests, it missed measured formation enthalpies by 0.07 eV per atom and volumes by 1% on average. Its competing phases and elements may have used any of our builds. Put on one zero, their energies agreed within 0.13 meV per atom in nine of ten, but about one magnetic run in fifty ended in another state."}, "notes": ["The values with spin–orbit coupling rest on a further run, with no atom moved and the spins started along c. All the others leave it out.", "The hull is built from a list of measured and predicted phases of these elements, in the same method. Most of those were relaxed by a learned potential and then loosely by DFT, which in a few left the potential's cell as it was.", "In our tests the cohesive energies of 22 transition metals missed by 0.4 eV per atom on average, and a compound carries its elements' errors in proportion.", "A label such as O1 counts that element's sites, in the structure's order.", "The formation energy is relative to bcc Rb, solid Hg, hcp Ru and O₂ molecules.", "Our list of phases has no other structure of this formula, so none was compared.", "Its gap is called direct or indirect in the zone of the magnetic cell, which is twice as large as the crystal's primitive cell and folds its bands.", "The magnetic orders were compared without spin–orbit coupling, which is strong on Ru, and can change which is lowest.", "r²SCAN can choose the wrong magnetic order, or give one to a crystal that really has none."], "caution": "Some of these results are doubtful; see the notes after them.", "values": {"formation_energy_eV_per_atom": -0.924, "energy_above_hull_meV_per_atom": 83, "cohesive_energy_eV_per_atom": 3.97, "band_gap_eV": 0.14, "gap_is_direct": false, "least_direct_gap_eV": 0.19, "density_g_per_cm3": 5.24, "volume_Å3_per_atom": 16.28, "magnetic_order": "antiferromagnetic", "kind_of_order_is_decided_in_this_method": true, "net_moment_μB_per_formula_unit": 0.0, "formation_energy_with_spin_orbit_eV_per_atom": -0.92, "band_gap_with_spin_orbit_eV": 0.14, "dimensions_of_bonding": 3, "is_polar": false, "nearest_neighbours_Å": {"Ru–O": 1.73, "Hg–O": 2.33, "Rb–O": 2.8}, "neighbours": {"Rb": "14 O at 2.80 to 3.47 Å", "Hg": "6 O (2 at 2.33 and 4 at 2.49 Å) [HgO₆ octahedron, angles 75 to 105°]", "Ru": "4 O (3 at 1.73 and 1 at 1.75 Å) [RuO₄ tetrahedron, angles 104 to 117°]", "O1": "1 Ru at 1.73 Å and 1 Rb at 2.80 Å", "O2": "1 Ru at 1.75 Å, 1 Hg at 2.33 Å (Ru–O–Hg 121°) and 2 Rb at 3.43 Å", "O3": "1 Ru at 1.73 Å, 1 Hg at 2.49 Å (Ru–O–Hg 119°) and 2 Rb at 3.09 and 3.47 Å"}, "shortest_distances_of_other_pairs_Å": {"Hg–Ru": 3.57, "Rb–Ru": 3.89}, "lowest_mixture_of_other_formulas": [{"formula": "RbRuO4", "space_group": "I4_1/a", "share_of_atoms": 0.5, "formation_energy_eV_per_atom": -1.221, "structure_is_by_analogy": true}, {"formula": "Hg2Ru2O7", "space_group": "Fd-3m", "share_of_atoms": 0.458, "formation_energy_eV_per_atom": -0.861}, {"formula": "O2", "space_group": "C2/m", "share_of_atoms": 0.042, "formation_energy_eV_per_atom": -0.028, "structure_is_from": "the Materials Project"}], "energy_above_that_mixture_meV_per_atom": 83}, "structure": {"cell": {"a": 9.926, "b": 6.052, "c": 7.534, "beta": 120.32}, "sites": [["Rb", "2a", 0, 0, 0], ["Hg", "2d", 0, 0.5, 0.5], ["Ru", "4i", 0.2384, 0, 0.6951], ["O", "4i", 0.1327, 0, 0.4284], ["O", "4i", 0.4336, 0, 0.7561], ["O", "8j", 0.1888, 0.2436, 0.7687]], "relaxed_in": "r²SCAN", "before_relaxation": {"source": "a calculated one from the Alexandria database", "space_group": "C2/m", "cell": {"a": 10.837, "b": 6.031, "c": 7.273, "beta": 113.97}, "sites": [["Rb", "2a", 0, 0, 0], ["Hg", "2d", 0, 0.5, 0.5], ["Ru", "4i", 0.2201, 0, 0.6903], ["O", "4i", 0.1488, 0, 0.4257], ["O", "4i", 0.3958, 0, 0.7655], ["O", "8j", 0.158, 0.2409, 0.7601]]}}, "notes_on_the_results": {"notes": ["DFT reaches this structure both by itself and after a learned potential has taken the relaxation's first steps. No distortion of lower symmetry was looked for, except any that an order of spins or orbitals brings, so the crystal may be unstable against one.", "The crystal's relaxation moved far from the starting structure.", "Through its 6 O, Hg shares corners with 6 Ru. Through its 4 O, Ru shares corners with 3 Hg. That count leaves out Rb.", "Spin–orbit coupling changes the gap by at most a third, and on average narrows the direct gaps by under a third of the least one, so the bands are taken not to be inverted by it.", "Without a U, the gap in r²SCAN of a compound with moments on an open d shell can be several times too narrow."]}, "run_times": {"relaxation_and_ground_state": ["The learned potential PET-MAD, first guess at the structure, which DFT may not use (12 atoms): 13 s on 4 vCPUs (AMD EPYC).", "r²SCAN single point, 7 runs (12 atoms): from 6 s (48 k-points, spin-polarised) to 10 s (100 k-points, spin-polarised, light settings) on 4 vCPUs (AMD EPYC), summing to 52 s.", "r²SCAN single point, 14 runs (spin-polarised): from 3 s (12 atoms, 128 k-points, light settings) to 44 s (24 atoms, 64 k-points, light settings) on 16 vCPUs, summing to 3.3 min.", "r²SCAN relaxation, 8 runs (spin-polarised): from 10 s (24 atoms, 48 k-points, 2 steps) to 64 s (24 atoms, 96 k-points, 12 steps) on 16 vCPUs, summing to 3.6 min.", "r²SCAN relaxation, unconverged (24 atoms, 112 k-points, spin-polarised, 40 steps): 4.8 min on 16 vCPUs (Intel Xeon).", "r²SCAN single point with band energies, 3 runs (24 atoms, spin-polarised): from 19 s (40 k-points, bands at 14 k-points) to 50 s (120 k-points, bands at 82 k-points) on 16 vCPUs, summing to 1.8 min.", "r²SCAN+SOC single point with band energies, 2 runs (24 atoms, 40 k-points): 36 s (bands at 14 k-points) and 84 s (with a search for the band edges over many further k-points) on 16 vCPUs.", "Together these used 4.2 vCPU-hours."]}}